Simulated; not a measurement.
{"formula": "RbCeNiF6", "space_group": "P-31c", "property": "electric field gradients and quadrupole couplings", "method": {"name": "r²SCAN+U (U = 1 eV on Ce and 2.4 eV on Ni)", "program": "our DFT code", "known_error": "In our tests on 74 crystals, none a known magnet or with a U, 83 quadrupole couplings lay typically 10% from the measured ones, but small ones can be far off, and in four salts with nearly degenerate d orbitals Fe's Mössbauer splittings were mostly 1.6 to 3 times too large."}, "notes": ["The gradients are for atoms at rest. Vzz is the tensor's principal value of largest size. A coupling is the size of eQVzz/h, for the isotope's tabulated quadrupole moment Q (Stone, IAEA, INDC(NDS)-0833, 2021).", "Spin–orbit coupling is left out, which can move the gradients at and beside Ce. In our tests it moved some heavy elements' by next to nothing, and Bi's in Bi₂Se₃ by over half.", "The gradient at Ni is less sure than the known error says. In our repeats of gradients over 0.3 × 10²¹ V/m² that passed our other checks, our DFT code's and VASP's sizes differed by over a quarter at 17 of 48 sites of Ni and 12 of 44 of Ir, against 4% of all others.", "The gradients are those of the magnetic state, whose order, uneven filling of the orbitals or slight distortion can give a site a gradient or an asymmetry that the structure's symmetry forbids. Where it makes a site's atoms differ, the largest is given. An NQR line leaves out the hyperfine field of that order, which would split it.", "The remaining notes are on the crystal's structure and ground state.", "In our tests on five chlorides and bromides, the gap in r²SCAN with a U was up to 1.5 eV too narrow. We have tested no fluoride, whose gap may be several eV too narrow.", "r²SCAN+U can choose the wrong magnetic order, or give one to a crystal that really has none."], "caution": "The crystal's structure or ground state is in some doubt; see the notes after the results.", "values": {"sites": {"Rb": {"Vzz_1e21_V_per_m2": -2.03, "asymmetry": 0.0, "Vzz_axis": "along c", "isotope": "87Rb", "quadrupole_coupling_size_MHz": 6.54, "highest_NQR_line_MHz": 3.27}, "Ce": {"Vzz_1e21_V_per_m2": null}, "Ni": {"Vzz_1e21_V_per_m2": 0.166, "asymmetry": 0.0, "isotope": "61Ni", "quadrupole_coupling_size_MHz": 0.649, "highest_NQR_line_MHz": 0.325}, "F": {"Vzz_1e21_V_per_m2": 5.0, "asymmetry": 0.32}}}, "structure": {"cell": {"a": 5.839, "c": 11.675}, "sites": [["Rb", "2b", 0, 0, 0], ["Ce", "2c", "1/3", "2/3", 0.25], ["Ni", "2d", "2/3", "1/3", 0.25], ["F", "12i", 0.0369, 0.3912, 0.6527]], "relaxed_in": "r²SCAN+U (U = 1 eV on Ce and 2.4 eV on Ni)", "starting_structure": "a calculated one from the Alexandria database"}, "ground_state": {"method": "r²SCAN+U", "program": "our DFT code", "energy_above_hull_meV_per_atom": 132, "magnetic_order": "ferromagnetic", "kind_of_order_is_decided_in_this_method": false}, "notes_on_the_results": {"notes": ["In 10²¹ V/m², Vzz comes out as +15.4 (asymmetry 0.00) at Ce. That isn't given as a value, since the f shell may be partly filled, and this calculation can't be relied on for which of its orbitals are filled.", "The remaining notes are on the crystal's structure and ground state.", "The magnetic order is undecided, since the lowest states are too close to rank with confidence.", "The electrons with a U may settle in several states, and this is the lowest that a search found in this cell."]}, "run_times": {"this_property": ["Our DFT code, r²SCAN+U single point with electric field gradients (18 atoms, 150 k-points, spin-polarised): 34 s on 16 vCPUs (Intel Xeon)."]}}